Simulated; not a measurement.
{"formula": "Sc4Ir2Al", "space_group": "R-3m", "property": "electric field gradients and quadrupole couplings", "method": {"name": "r²SCAN", "program": "dft", "known_error": "These runs use's own PAW data, which differ from the ground state's."}, "notes": ["The gradients are for atoms at rest. Vzz is the tensor's principal value of largest size. A coupling is the size of eQVzz/h, for the isotope's tabulated quadrupole moment Q (Stone, IAEA, INDC(NDS)-0833, 2021). A site's number counts its element's sites in the structure's order.", "Spin–orbit coupling is left out, which can move the gradients at and beside Ir. In our tests it moved some heavy elements' by next to nothing, and Bi's in Bi₂Se₃ by over half."], "caution": "Some of these results are doubtful; see the notes after them.", "structure": {"cell": {"a": 4.611, "c": 21.923}, "sites": [["Sc", "6c", 0, 0, 0.1313], ["Sc", "6c", 0, 0, 0.384], ["Ir", "6c", 0, 0, 0.2547], ["Al", "3a", 0, 0, 0]], "relaxed_in": "r²SCAN", "starting_structure": "a calculated one from the Alexandria database"}, "values": {"sites": {"Sc1": {"Vzz_1e21_V_per_m2": -3.46, "asymmetry": 0.0, "isotope": "45Sc", "quadrupole_coupling_size_MHz": 18.4, "highest_NQR_line_MHz": 3.94}, "Sc2": {"Vzz_1e21_V_per_m2": 3.29, "asymmetry": 0.0, "isotope": "45Sc", "quadrupole_coupling_size_MHz": 17.5, "highest_NQR_line_MHz": 3.75}, "Ir": {"Vzz_1e21_V_per_m2": 6.25, "asymmetry": 0.0, "Vzz_axis": "along c (towards a neighbouring Sc)", "isotope": "191Ir", "quadrupole_coupling_size_MHz": 123, "highest_NQR_line_MHz": 61.6}, "Al": {"Vzz_1e21_V_per_m2": -0.7, "asymmetry": 0.0, "isotope": "27Al", "quadrupole_coupling_size_MHz": 2.5, "highest_NQR_line_MHz": 0.749}}}, "ground_state": {"method": "r²SCAN", "program": "dft", "energy_above_hull_meV_per_atom": 48, "magnetic_order": "none"}, "notes_on_the_results": {"notes": ["By Löwdin's projections in the DFT code, Ir's d orbitals hold 8.13 electrons, and dxy + dx²−y² − (dxz + dyz)/2 − dz² is +0.01, with z along the axis of Vzz. These counts move charge from anions to cations, so they compare only between sites with like neighbours, and to about 0.03 electron. A positive imbalance makes Vzz more positive, but uneven p orbitals, which aren't counted, often outweigh it.", "The gradient at Ir is less sure than the known error says.", "At Sc1, Sc2 and Al, a coarser mesh of k-points may change the gradient by up to a quarter, or by 0.04 × 10²¹ V/m² where it is small."]}, "run_times": {"this_property": ["r²SCAN single point with electric field gradients (7 atoms, 2,916 k-points): 88 s on 4 vCPUs (Intel Xeon).", "r²SCAN single point with electric field gradients on a coarser k-mesh as a check (7 atoms, 1,372 k-points): 34 s on 4 vCPUs (Intel Xeon).", "r²SCAN single point (7 atoms, 864 k-points): 18 s on 4 vCPUs (AMD EPYC).", "Together these used 9.3 vCPU-minutes."]}}